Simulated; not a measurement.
{"formula": "TaW3Mo4", "space_group": "Immm", "property": "optical response and colour of a metal", "method": {"name": "r²SCAN", "program": "dft", "known_error": "In our tests on 21 metals, its reflectance near 633 nm missed the measured one by 4 percentage points in the median, but by 19 to 28 in copper, TiN and AuAl₂, and in an earlier test by 38 in VN."}, "notes": ["The spectrum is that of independent particles, without local fields or spin–orbit coupling. The free electrons' damping isn't calculated, but taken as 0.1 eV. The transitions between bands are smeared by 0.1 eV, and their lifetimes, which would smooth peaks and dips, are left out.", "A reflectance is a flat surface's at normal incidence, and the colour is that of its mirror reflection in daylight. They and ε are means over polarisations. The film is free-standing and has that mean ε, and the sunlight is AM1.5G. The sphere is far smaller than the wavelength, and a value for a range is a mean over photon energy.", "The lowest plasmon is taken as the first energy at which ε₁ rises through zero with an ε₂ under 2, or under 5 if that zero is sharp. The strongest peak of energy loss can lie far higher. Over 8 eV ε₁ often grazes zero, so the plasmon can be many eV wide, and another zero could have counted. Its energy hasn't been tested against measurement."], "caution": "The crystal's structure or ground state is in some doubt; see the notes after the results.", "structure": {"cell": {"a": 3.173, "b": 4.497, "c": 17.942}, "sites": [["Ta", "2a", 0, 0, 0], ["W", "2c", 0.5, 0.5, 0], ["W", "4i", 0, 0, 0.2496], ["Mo", "4j", 0.5, 0, 0.1274], ["Mo", "4j", 0.5, 0, 0.3746]], "relaxed_in": "r²SCAN", "starting_structure": "a calculated one from the Alexandria database"}, "values": {"unscreened_plasma_energy_of_free_electrons_eV": 6.95, "least_unscreened_plasma_energy_over_polarisations_eV": 6.57, "polarisation_of_plasmon_and_onset": "along b", "lowest_plasmon_eV": 10.82, "interband_onset_eV": null, "reflectance_percent": {"450 nm": 58, "550 nm": 57, "633 nm": 59, "650 nm": 59}, "permittivity_at_633_nm": {"ε1": 0.14, "ε2": 28}, "interband_ε2": {"0.5 eV": 37, "0.75 eV": 29, "1 eV": 28, "1.25 eV": 30, "1.5 eV": 31, "2 eV": 27, "3 eV": 22, "5 eV": 23}, "colour_CIELAB": {"L*": 80, "a*": 1, "b*": 0, "C*": 1}, "sunlight_absorbed_by_an_opaque_piece_percent": 36, "daylight_through_a_10_nm_film_percent": 16, "width_of_hyperbolic_range_eV": 0.0, "absorption_of_a_small_sphere_in_water_um2_per_um3": {"400 to 700 nm": 10, "700 to 1350 nm": 4.3}, "mean_interband_ε2_from_800_to_2500_nm": 30}, "ground_state": {"method": "r²SCAN", "program": "dft", "energy_above_hull_meV_per_atom": 23, "magnetic_order": "none"}, "notes_on_the_results": {"notes": ["The free electrons' plasma energy is 6.95 eV (6.9 along a, 7.3 along b and 6.6 along c). The plasmon is given for light polarised along b, where the crystal conducts best. That polarisation's ε₁ first rises through zero at 1.84 eV, but with an ε₂ of 29 that is too damped to count as a plasmon. The lowest zero that is sharp, or has little loss, is the plasmon at 10.82 eV.", "Up to 8 eV, the mean ε₂ of the transitions between bands has a local peak of 23 at 4.8 eV. For light polarised along b, the ε₂ of the transitions between bands is already over 1 at 0.3 eV, the lowest energy that is looked at, so no onset is given. A clear window, in which it stays under 1 just above the plasmon, is looked for only where the plasmon lies under 5 eV.", "At 633 nm, by axis, ε is 1.4 + 28i along a, −0.08 + 28i along b and −0.95 + 28i along c.", "The absorption of a small sphere of it in water has no strong, clear peak between 0.5 and 5 eV, but rises to 23 μm² per μm³ by 5 eV. The sphere's plasmon needs ε₁ near −3.5 and a small ε₂.", "From 1.52 eV to 2.04 eV, ε₁ is negative for one polarisation and positive for another, and that is the widest of several such stretches. But to count as hyperbolic it has to be larger in size than ε₂ in both, and no such range is 0.05 eV wide. Within that stretch it comes nearest at 1.92 eV, where ε is 1.1 + 29i along a, −0.02 + 28i along b and −1.2 + 29i along c.", "The remaining notes are on the crystal's structure and ground state.", "Another structure of this formula, one from Alexandria in space group Pmmm, lies 21 meV per atom below the crystal."]}, "run_times": {"this_property": ["r²SCAN single point with independent-particle optics (8 atoms, 512 k-points, 137 bands, k·p interpolation between the k-points): 2.6 min on 4 vCPUs (AMD EPYC)."]}}